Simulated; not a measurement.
{"formula": "Mg2PdIn", "space_group": "P6_3/mmc", "property": "Bader charges", "method": {"name": "r²SCAN, with Bader's analysis of the density", "program": "our DFT code", "known_error": "In our tests on over 100 crystals, our DFT code's and VASP's mean charges of an element differed by 0.01 e in the median, and by about 0.3 e at most, in perchlorates, where our DFT code's match a calculation with all the electrons."}, "notes": ["A Bader charge is not an oxidation state: in a salt it's usually smaller, and in an alloy it also counts how the atoms share the space.", "Our own script averages the atoms' charges, and gives any maximum of the density on a bond between two like atoms of a non-metal or metalloid to those atoms.", "Electrons between the atoms, as in an electride, count as an atom's unless the density has a maximum there."], "values": {"mean_charges_e": {"Mg": 1.47, "Pd": -2.56, "In": -0.38}, "mean_basin_volumes_Å3": {"Mg": 7.5, "Pd": 36.6, "In": 27.7}}, "structure": {"cell": {"a": 4.645, "c": 8.48}, "sites": [["Mg", "4f", "1/3", "2/3", 0.5774], ["Pd", "2c", "1/3", "2/3", 0.25], ["In", "2b", 0, 0, 0.25]], "relaxed_in": "r²SCAN", "starting_structure": "a calculated one from the Alexandria database"}, "ground_state": {"method": "r²SCAN", "program": "our DFT code", "energy_above_hull_meV_per_atom": 0, "magnetic_order": "none"}, "run_times": {"this_property": ["Our DFT code, r²SCAN single point with Bader charges (8 atoms, 726 k-points): 15 s on 4 vCPUs (AMD EPYC)."]}}